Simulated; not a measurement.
{"formula": "BaPt3P2", "space_group": "C2/m", "property": "orbital make-up of the electronic states", "method": {"name": "r²SCAN, with Löwdin's projections of the states", "program": "our DFT code", "known_error": "In our tests on 61 crystals, our DFT code and VASP agreed within 0.05 eV on a centre and 1 point on a share nine times in ten, but another choice of orbitals often changes a share by 10 to 60% of itself, and typically moves a centre by 0.1 eV, or by 0.3 for an early metal's d and 0.7 for a metal's p."}, "notes": ["Our DFT code projects the states on free atoms' orbitals, made orthogonal by Löwdin's method, and our own script averages over energy, so counts and shares are approximate.", "A shell's centre is the mean energy of the middle 80% of its filled states, over all its element's atoms, and its marks are the means around their 10% and 90% points. Its count includes its share of the bonds, so a formally empty shell has one too.", "Energies are from the valence-band top, and states are counted down to −12 eV, or −17 for Ba 5p and P 3p. A shell may have gaps between its marks, so its centre is a mean and needn't be a level. Weight in a distant band can pull a mark far out, and the centre too.", "The shares of the highest filled and the lowest empty state are means over any states that are degenerate with them. Those within 0.3 eV can differ, since a flatter band nearby can outweigh that state.", "The rest of the states lies in shells that aren't named, such as most elements' outer s, or in no orbital, as between the atoms. Most metals' empty p shells aren't projected on, so their neighbours' counts and shares take in part of that weight.", "The empty d shell of Ba is projected on for the shares, and not for the counts.", "The d shell of Ba is wide enough to take in part of the neighbours' states, so its weight in the filled states can be too high.", "These states are calculated without spin–orbit coupling, which would split Ba 5p and Pt 5d, and could mix or swap the make-up of the band edges.", "The remaining notes are on the crystal's structure and ground state.", "The ground state's two gaps alone don't show whether spin–orbit coupling has inverted the bands."], "caution": "The crystal's structure or ground state is in some doubt; see the notes after the results.", "values": {"filled_shells": {"Ba 5p": {"electrons_per_atom": 6.0, "centre_eV": -13.3, "lower_mark_eV": -13.6, "upper_mark_eV": -12.4}, "Pt 5d": {"electrons_per_atom": 9.1, "centre_eV": -3.23, "lower_mark_eV": -5.9, "upper_mark_eV": -1.5}, "P 3p": {"electrons_per_atom": 3.7, "centre_eV": -4.56, "lower_mark_eV": -7.2, "upper_mark_eV": -0.9}}, "shares_within_0.3_eV_of_the_valence_band_top_percent": {"P 3p": 48, "Pt 5d": 28, "Ba 5d": 5, "the rest": 19}, "shares_within_0.3_eV_of_the_conduction_band_bottom_percent": {"Ba 5d": 27, "Pt 5d": 20, "P 3p": 19, "the rest": 35}, "shares_of_the_highest_filled_state_percent": {"P 3p": 58, "Pt 5d": 29, "the rest": 13}, "shares_of_the_lowest_empty_state_percent": {"Ba 5d": 40, "P 3p": 18, "Pt 5d": 16, "the rest": 26}}, "structure": {"cell": {"a": 12.245, "b": 4.625, "c": 4.607, "beta": 111.21}, "sites": [["Ba", "2a", 0, 0, 0], ["Pt", "2d", 0, 0.5, 0.5], ["Pt", "4i", 0.2435, 0, 0.6759], ["P", "4i", 0.2997, 0, 0.2249]], "relaxed_in": "r²SCAN", "starting_structure": "a calculated one from the Alexandria database"}, "ground_state": {"method": "r²SCAN", "program": "our DFT code", "energy_above_hull_meV_per_atom": 0, "magnetic_order": "none"}, "notes_on_the_results": {"notes": ["The highest energy at which Ba 5p holds most of the states is −12.93 eV, with no empty range between that and the next filled states.", "The remaining notes are on the crystal's structure and ground state.", "In r²SCAN, a gap as narrow as this crystal's is often half the real one, or less."]}, "run_times": {"this_property": ["Our DFT code, r²SCAN single point with density of states, 2 runs (6 atoms, 8×8×8 k-mesh, 13×13×13 k-mesh for the density of states): 22 to 25 s each on 16 vCPUs (AMD EPYC).", "Of these, the runs added for the analysis of the shells (methods run: r²SCAN) used 5.9 vCPU-minutes.", "Of these, the runs added for the analysis of the band edges (methods run: r²SCAN) used 6.7 vCPU-minutes.", "A calculation may also rest on runs that weren't added for it."]}}